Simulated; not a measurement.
{"material": "amorphous Er₀.₅Si₀.₅O₁.₀₇N₀.₄₆ on GaN", "family": "amorphous insulators on GaN and silicon carbide", "design": {"channel": "GaN", "host": "Si", "guest": "Er", "share": 0.5, "nitrogen": 0.3}, "what": "one periodic stack of amorphous Er₀.₅Si₀.₅O₁.₀₇N₀.₄₆ and GaN(0001), with two interfaces", "formula": "Er23Ga120H18N143O55Si23", "method": "Quenched from the melt with the learned potential PET-MAD, and partly relaxed in r²SCAN (our DFT code) with the channel's inner planes held. The barriers use this stack's line-up, HSE06 edges for the channel, and dielectric-dependent PBE0 edges for the vibrating glass. The channel is two mirrored halves, whose backs are capped with hydrogen and face each other across a gap.", "check_against_measurements": {"summary": "Barriers for holes were compared with 18 photoemission values from three groups, mostly of simple oxides on GaN. A change of insulator within one group's values was 0.63 eV off, against 1.03 eV for predicting no change, but among the metal oxides alone it was hardly better than predicting no change. Barriers for electrons failed the same check (1.6 eV off, no better than no change), and oxynitrides, the interface's own dipole and the other properties are unchecked.", "properties": {"barrier for holes": {"bar": "missed, with an error in a change of 0.63 eV, where 0.5 was allowed and predicting no change gives 1.03", "least_change_taken_as_resolved": "0.65 eV"}}, "failed": {"barrier for electrons": "an error in a change of 1.63 eV, against a bar of 0.50 and 1.60 for predicting no change"}}, "known_limit": "Against 12 measured cases on GaN and SiC, ten of this method's conduction edges were within about 0.8 eV, as often high as low. MgO's was about 3 eV too low, and that of an oxide of Al and Ti 1.5 eV too high. So a change in the barrier for electrons between insulators was no better than predicting none. Where our DFT code holds a lanthanide's 4f shell in the core, it uses pslibrary's PAW files with an added f projector. That projector was set by agreement with VASP, so a repeat in VASP isn't wholly independent.", "caveats": ["The learned potential treated Er as Y. DFT has Er with its 4f shell in the core, so the edges leave out any 4f levels.", "By our own rule, a cell is partly crystallised if its cations' strongest Bragg peak is over half a perfect crystal's. Glassy ones have 0.15 to 0.4 of it, and some lie between.", "The hybrid's gaps of these glasses can miss those of real films by about 2 eV either way. Silica's is 9.9 eV against a measured 8.9 (Afanas'ev and Stesmans, 2000), and MgO's barriers on GaN are 2.3 eV for holes and 0.1 for electrons, against a measured 1.2 and 2.8 (Supardan and colleagues, 2019)."], "against_photoemission": "This very pair wasn't compared. In the check's SiO₂ on GaN, the barrier for holes is within 0.1 eV of the median of 2 series of measurements (whose values span 1.2 eV). Nitrogen moves the valence edge, and this design may miss by another amount.", "quench_ps": 13.8, "partly_crystallised": false, "strongest_bragg_peak_of_the_cations": 0.267, "barriers_ev": {"electrons": 1.931, "holes": 0.404}, "r2scan_gap_at_one_k_point_ev": 1.639, "largest_force_left_ev_angstrom": 0.102, "structure_from_learned_potential": {"lattice_angstrom": [[9.567, 5.524, 0.0], [-9.567, 5.524, 0.0], [0.0, 0.0, 46.231]], "sites_fractional": [["Ga", 0.0083, 0.5041, 0.6081], ["Ga", 0.1729, 0.8343, 0.6072], ["Ga", 0.0025, 0.0005, 0.6069], ["Ga", 0.1919, 0.3418, 0.605], ["Ga", 0.3378, 0.668, 0.6045], ["Ga", 0.3397, 0.1647, 0.6051], ["Ga", 0.4866, 0.488, 0.6069], ["Ga", 0.6732, 0.8329, 0.6087], ["Ga", 0.5118, 0.0031, 0.6052], ["Ga", 0.6724, 0.3357, 0.6042], ["Ga", 0.8347, 0.664, 0.6088], ["Ga", 0.846, 0.1739, 0.6098], ["N", 0.17, 0.6687, 0.5922], ["N", 0.3407, 0.9985, 0.5921], ["N", 0.1715, 0.1646, 0.5927], ["N", 0.3405, 0.5098, 0.5886], ["N", 0.5082, 0.8348, 0.5934], ["N", 0.5039, 0.3321, 0.5923], ["N", 0.664, 0.6599, 0.5953], ["N", 0.836, 0.0028, 0.5942], ["N", 0.6782, 0.1703, 0.5925], ["N", 0.8409, 0.5026, 0.5933], ["N", 0.0027, 0.832, 0.5943], ["N", 0.0148, 0.3372, 0.595], ["Ga", 0.1667, 0.6667, 0.5505], ["Ga", 0.3338, 0.9992, 0.5503], ["Ga", 0.1667, 0.166, 0.5504], ["Ga", 0.3341, 0.5013, 0.5484], ["Ga", 0.5014, 0.8333, 0.5508], ["Ga", 0.5002, 0.3335, 0.5501], ["Ga", 0.6659, 0.6656, 0.5519], ["Ga", 0.8332, 0.0008, 0.5515], ["Ga", 0.6686, 0.1668, 0.5505], ["Ga", 0.8351, 0.5013, 0.5509], ["Ga", 0.0005, 0.833, 0.5514], ["Ga", 0.0017, 0.3338, 0.5517], ["N", 0.0, 0.5, 0.5369], ["N", 0.1667, 0.8333, 0.5369], ["N", 0.0, 0.0, 0.5369], ["N", 0.1667, 0.3333, 0.5369], ["N", 0.3333, 0.6667, 0.5369], ["N", 0.3333, 0.1667, 0.5369], ["N", 0.5, 0.5, 0.5369], ["N", 0.6667, 0.8333, 0.5369], ["N", 0.5, 0.0, 0.5369], ["N", 0.6667, 0.3333, 0.5369], ["N", 0.8333, 0.6667, 0.5369], ["N", 0.8333, 0.1667, 0.5369], ["Ga", 0.0, 0.5, 0.4945], ["Ga", 0.1667, 0.8333, 0.4945], ["Ga", 0.0, 0.0, 0.4945], ["Ga", 0.1667, 0.3333, 0.4945], ["Ga", 0.3333, 0.6667, 0.4945], ["Ga", 0.3333, 0.1667, 0.4945], ["Ga", 0.5, 0.5, 0.4945], ["Ga", 0.6667, 0.8333, 0.4945], ["Ga", 0.5, 0.0, 0.4945], ["Ga", 0.6667, 0.3333, 0.4945], ["Ga", 0.8333, 0.6667, 0.4945], ["Ga", 0.8333, 0.1667, 0.4945], ["N", 0.1667, 0.6667, 0.4807], ["N", 0.3333, 1.0, 0.4807], ["N", 0.1667, 0.1667, 0.4807], ["N", 0.3333, 0.5, 0.4807], ["N", 0.5, 0.8333, 0.4807], ["N", 0.5, 0.3333, 0.4807], ["N", 0.6667, 0.6667, 0.4807], ["N", 0.8333, 1.0, 0.4807], ["N", 0.6667, 0.1667, 0.4807], ["N", 0.8333, 0.5, 0.4807], ["N", 0.0, 0.8333, 0.4807], ["N", 1.0, 0.3333, 0.4807], ["Ga", 0.1667, 0.6667, 0.4384], ["Ga", 0.3333, 1.0, 0.4384], ["Ga", 0.1667, 0.1667, 0.4384], ["Ga", 0.3333, 0.5, 0.4384], ["Ga", 0.5, 0.8333, 0.4384], ["Ga", 0.5, 0.3333, 0.4384], ["Ga", 0.6667, 0.6667, 0.4384], ["Ga", 0.8333, 1.0, 0.4384], ["Ga", 0.6667, 0.1667, 0.4384], ["Ga", 0.8333, 0.5, 0.4384], ["Ga", 0.0, 0.8333, 0.4384], ["Ga", 1.0, 0.3333, 0.4384], ["N", 0.0, 0.5, 0.4245], ["N", 0.1667, 0.8333, 0.4245], ["N", 0.0, 0.0, 0.4245], ["N", 0.1667, 0.3333, 0.4245], ["N", 0.3333, 0.6667, 0.4245], ["N", 0.3333, 0.1667, 0.4245], ["N", 0.5, 0.5, 0.4245], ["N", 0.6667, 0.8333, 0.4245], ["N", 0.5, 0.0, 0.4245], ["N", 0.6667, 0.3333, 0.4245], ["N", 0.8333, 0.6667, 0.4245], ["N", 0.8333, 0.1667, 0.4245], ["Ga", 0.0, 0.5, 0.3822], ["Ga", 0.1667, 0.8333, 0.3822], ["Ga", 0.0, 0.0, 0.3822], ["Ga", 0.1667, 0.3333, 0.3822], ["Ga", 0.3333, 0.6667, 0.3822], ["Ga", 0.3333, 0.1667, 0.3822], ["Ga", 0.5, 0.5, 0.3822], ["Ga", 0.6667, 0.8333, 0.3822], ["Ga", 0.5, 0.0, 0.3822], ["Ga", 0.6667, 0.3333, 0.3822], ["Ga", 0.8333, 0.6667, 0.3822], ["Ga", 0.8333, 0.1667, 0.3822], ["N", 0.1667, 0.6667, 0.3683], ["N", 0.3333, 1.0, 0.3683], ["N", 0.1667, 0.1667, 0.3683], ["N", 0.3333, 0.5, 0.3683], ["N", 0.5, 0.8333, 0.3683], ["N", 0.5, 0.3333, 0.3683], ["N", 0.6667, 0.6667, 0.3683], ["N", 0.8333, 1.0, 0.3683], ["N", 0.6667, 0.1667, 0.3683], ["N", 0.8333, 0.5, 0.3683], ["N", 0.0, 0.8333, 0.3683], ["N", 1.0, 0.3333, 0.3683], ["H", 0.3333, 1.0, 0.3463], ["H", 0.1667, 0.1667, 0.3463], ["H", 0.3333, 0.5, 0.3463], ["H", 0.5, 0.8333, 0.3463], ["H", 0.6667, 0.6667, 0.3463], ["H", 0.6667, 0.1667, 0.3463], ["H", 0.8333, 0.5, 0.3463], ["H", 0.0, 0.8333, 0.3463], ["H", 1.0, 0.3333, 0.3463], ["Ga", 0.9986, 0.5053, 0.0002], ["Ga", 0.1666, 0.8366, 0.0025], ["Ga", 0.9971, 0.0048, 0.0009], ["Ga", 0.1668, 0.3459, 0.9985], ["Ga", 0.3333, 0.6719, 0.0001], ["Ga", 0.3322, 0.1715, 0.0074], ["Ga", 0.5015, 0.5119, 0.994], ["Ga", 0.6662, 0.8351, 0.0012], ["Ga", 0.4983, 0.0009, 0.0019], ["Ga", 0.662, 0.3359, 0.0003], ["Ga", 0.8309, 0.6687, 0.9984], ["Ga", 0.8251, 0.1693, 0.997], ["N", 0.1665, 0.6693, 0.0149], ["N", 0.3324, 0.0045, 0.0155], ["N", 0.1658, 0.174, 0.0139], ["N", 0.3368, 0.5069, 0.0125], ["N", 0.4999, 0.8355, 0.0147], ["N", 0.4976, 0.3433, 0.0126], ["N", 0.6641, 0.667, 0.0138], ["N", 0.8306, 0.0063, 0.0135], ["N", 0.6633, 0.1701, 0.0145], ["N", 0.8292, 0.5014, 0.0136], ["N", 0.9992, 0.838, 0.0136], ["N", 0.9941, 0.334, 0.0129], ["Ga", 0.1668, 0.6659, 0.0567], ["Ga", 0.3334, 0.9993, 0.0577], ["Ga", 0.1649, 0.1678, 0.0568], ["Ga", 0.3349, 0.501, 0.0551], ["Ga", 0.5001, 0.8329, 0.0566], ["Ga", 0.5022, 0.3376, 0.0562], ["Ga", 0.6659, 0.6657, 0.0556], ["Ga", 0.8323, 0.0013, 0.0559], ["Ga", 0.6674, 0.1673, 0.0562], ["Ga", 0.8333, 0.5006, 0.0558], ["Ga", 0.999, 0.8333, 0.0561], ["Ga", 0.9987, 0.3328, 0.0553], ["N", 0.0, 0.5, 0.07], ["N", 0.1667, 0.8333, 0.07], ["N", 0.0, 0.0, 0.07], ["N", 0.1667, 0.3333, 0.07], ["N", 0.3333, 0.6667, 0.07], ["N", 0.3333, 0.1667, 0.07], ["N", 0.5, 0.5, 0.07], ["N", 0.6667, 0.8333, 0.07], ["N", 0.5, 0.0, 0.07], ["N", 0.6667, 0.3333, 0.07], ["N", 0.8333, 0.6667, 0.07], ["N", 0.8333, 0.1667, 0.07], ["Ga", 0.0, 0.5, 0.1124], ["Ga", 0.1667, 0.8333, 0.1124], ["Ga", 0.0, 0.0, 0.1124], ["Ga", 0.1667, 0.3333, 0.1124], ["Ga", 0.3333, 0.6667, 0.1124], ["Ga", 0.3333, 0.1667, 0.1124], ["Ga", 0.5, 0.5, 0.1124], ["Ga", 0.6667, 0.8333, 0.1124], ["Ga", 0.5, 0.0, 0.1124], ["Ga", 0.6667, 0.3333, 0.1124], ["Ga", 0.8333, 0.6667, 0.1124], ["Ga", 0.8333, 0.1667, 0.1124], ["N", 0.1667, 0.6667, 0.1262], ["N", 0.3333, 1.0, 0.1262], ["N", 0.1667, 0.1667, 0.1262], ["N", 0.3333, 0.5, 0.1262], ["N", 0.5, 0.8333, 0.1262], ["N", 0.5, 0.3333, 0.1262], ["N", 0.6667, 0.6667, 0.1262], ["N", 0.8333, 1.0, 0.1262], ["N", 0.6667, 0.1667, 0.1262], ["N", 0.8333, 0.5, 0.1262], ["N", 0.0, 0.8333, 0.1262], ["N", 1.0, 0.3333, 0.1262], ["Ga", 0.1667, 0.6667, 0.1685], ["Ga", 0.3333, 1.0, 0.1685], ["Ga", 0.1667, 0.1667, 0.1685], ["Ga", 0.3333, 0.5, 0.1685], ["Ga", 0.5, 0.8333, 0.1685], ["Ga", 0.5, 0.3333, 0.1685], ["Ga", 0.6667, 0.6667, 0.1685], ["Ga", 0.8333, 1.0, 0.1685], ["Ga", 0.6667, 0.1667, 0.1685], ["Ga", 0.8333, 0.5, 0.1685], ["Ga", 0.0, 0.8333, 0.1685], ["Ga", 1.0, 0.3333, 0.1685], ["N", 0.0, 0.5, 0.1824], ["N", 0.1667, 0.8333, 0.1824], ["N", 0.0, 0.0, 0.1824], ["N", 0.1667, 0.3333, 0.1824], ["N", 0.3333, 0.6667, 0.1824], ["N", 0.3333, 0.1667, 0.1824], ["N", 0.5, 0.5, 0.1824], ["N", 0.6667, 0.8333, 0.1824], ["N", 0.5, 0.0, 0.1824], ["N", 0.6667, 0.3333, 0.1824], ["N", 0.8333, 0.6667, 0.1824], ["N", 0.8333, 0.1667, 0.1824], ["Ga", 0.0, 0.5, 0.2247], ["Ga", 0.1667, 0.8333, 0.2247], ["Ga", 0.0, 0.0, 0.2247], ["Ga", 0.1667, 0.3333, 0.2247], ["Ga", 0.3333, 0.6667, 0.2247], ["Ga", 0.3333, 0.1667, 0.2247], ["Ga", 0.5, 0.5, 0.2247], ["Ga", 0.6667, 0.8333, 0.2247], ["Ga", 0.5, 0.0, 0.2247], ["Ga", 0.6667, 0.3333, 0.2247], ["Ga", 0.8333, 0.6667, 0.2247], ["Ga", 0.8333, 0.1667, 0.2247], ["N", 0.1667, 0.6667, 0.2386], ["N", 0.3333, 1.0, 0.2386], ["N", 0.1667, 0.1667, 0.2386], ["N", 0.3333, 0.5, 0.2386], ["N", 0.5, 0.8333, 0.2386], ["N", 0.5, 0.3333, 0.2386], ["N", 0.6667, 0.6667, 0.2386], ["N", 0.8333, 1.0, 0.2386], ["N", 0.6667, 0.1667, 0.2386], ["N", 0.8333, 0.5, 0.2386], ["N", 0.0, 0.8333, 0.2386], ["N", 1.0, 0.3333, 0.2386], ["H", 0.3333, 1.0, 0.2606], ["H", 0.1667, 0.1667, 0.2606], ["H", 0.3333, 0.5, 0.2606], ["H", 0.5, 0.8333, 0.2606], ["H", 0.6667, 0.6667, 0.2606], ["H", 0.6667, 0.1667, 0.2606], ["H", 0.8333, 0.5, 0.2606], ["H", 0.0, 0.8333, 0.2606], ["H", 1.0, 0.3333, 0.2606], ["Si", 0.9874, 0.3653, 0.6679], ["N", 0.3238, 0.6429, 0.6462], ["O", 0.982, 0.396, 0.8521], ["O", 0.0703, 0.9776, 0.7012], ["Si", 0.3593, 0.9958, 0.6577], ["O", 0.9233, 0.3822, 0.6986], ["O", 0.7702, 0.0493, 0.7751], ["O", 0.5763, 0.1649, 0.9148], ["O", 0.7435, 0.77, 0.9132], ["O", 0.0213, 0.1759, 0.9173], ["Si", 0.6187, 0.1493, 0.9489], ["Er", 0.1806, 0.1671, 0.6707], ["N", 0.0821, 0.098, 0.7999], ["N", 0.5181, 0.5715, 0.8438], ["Si", 0.6181, 0.1274, 0.8832], ["N", 0.829, 0.6779, 0.9583], ["Er", 0.87, 0.6823, 0.7546], ["O", 0.487, 0.345, 0.8437], ["Er", 0.5301, 0.8245, 0.6767], ["O", 0.4792, 0.0408, 0.863], ["O", 0.3286, 0.1175, 0.6451], ["O", 0.6005, 0.4466, 0.7011], ["O", 0.818, 0.079, 0.8291], ["Er", 0.4769, 0.2132, 0.7197], ["O", 0.1103, 0.8041, 0.7599], ["Er", 0.4853, 0.3458, 0.9242], ["O", 0.4662, 0.5204, 0.7396], ["O", 0.3597, 0.0147, 0.6925], ["O", 0.4283, 0.7642, 0.8294], ["O", 0.6098, 0.2864, 0.9612], ["Er", 0.0941, 0.0867, 0.7448], ["O", 0.4183, 0.5502, 0.6874], ["Er", 0.4703, 0.4946, 0.789], ["O", 0.0111, 0.2095, 0.7273], ["Si", 0.8203, 0.1707, 0.8007], ["Si", 0.7016, 0.3425, 0.777], ["O", 0.6643, 0.7157, 0.7076], ["O", 0.6603, 0.2485, 0.7468], ["N", 0.7192, 0.2424, 0.8041], ["Er", 0.2184, 0.4033, 0.7246], ["N", 0.3311, 0.3639, 0.8885], ["N", 0.8415, 0.2174, 0.651], ["N", 0.266, 0.3718, 0.8238], ["Er", 0.878, 0.7732, 0.8741], ["O", 0.2636, 0.9923, 0.8035], ["O", 0.1901, 0.6206, 0.7975], ["Si", 0.5142, 0.7215, 0.853], ["N", 0.0736, 0.8708, 0.8964], ["O", 0.3768, 0.8721, 0.7795], ["N", 0.1428, 0.3673, 0.6733], ["Er", 0.8485, 0.9059, 0.8025], ["O", 0.9917, 0.2877, 0.797], ["Er", 0.8669, 0.8339, 0.6763], ["O", 0.2527, 0.1741, 0.9346], ["O", 0.6972, 0.6918, 0.7823], ["Si", 0.1402, 0.0111, 0.8208], ["O", 0.6503, 0.2097, 0.6923], ["Si", 0.5422, 0.5505, 0.7087], ["Si", 0.775, 0.4484, 0.8781], ["Er", 0.9773, 0.5142, 0.815], ["O", 0.6926, 0.28, 0.8669], ["O", 0.9206, 0.998, 0.8714], ["O", 0.3072, 0.038, 0.7473], ["O", 0.8309, 0.6586, 0.6489], ["Si", 0.124, 0.1953, 0.9458], ["O", 0.4567, 0.7097, 0.8848], ["Er", 0.1464, 0.1125, 0.8891], ["N", 0.6474, 0.4812, 0.8914], ["O", 0.2348, 0.0734, 0.8497], ["N", 0.8466, 0.4967, 0.7745], ["N", 0.9174, 0.5022, 0.8993], ["Er", 0.8077, 0.9922, 0.9288], ["O", 0.1185, 0.6609, 0.8575], ["Er", 0.7939, 0.177, 0.7248], ["Si", 0.1918, 0.6699, 0.6603], ["Si", 0.0502, 0.5156, 0.8763], ["O", 0.6836, 0.8347, 0.6493], ["O", 0.6444, 0.9518, 0.7139], ["O", 0.6696, 0.3246, 0.6445], ["Si", 0.6929, 0.6898, 0.9452], ["O", 0.0014, 0.0076, 0.6466], ["O", 0.8888, 0.9011, 0.755], ["Er", 0.5073, 0.1786, 0.8251], ["N", 0.5262, 0.5402, 0.951], ["Er", 0.2519, 0.8676, 0.8743], ["O", 0.3447, 0.7056, 0.9598], ["O", 0.9974, 0.8602, 0.8264], ["Er", 0.6458, 0.8219, 0.7501], ["N", 0.3403, 0.3862, 0.6373], ["O", 0.1483, 0.4993, 0.9005], ["O", 0.0038, 0.0493, 0.962], ["Er", 0.3495, 0.5666, 0.9202], ["N", 0.0279, 0.5254, 0.6503], ["Si", 0.6216, 0.5017, 0.8553], ["O", 0.3074, 0.8216, 0.9152], ["N", 0.526, 0.0241, 0.6479], ["Er", 0.011, 0.6999, 0.9341], ["Er", 0.1583, 0.8408, 0.7109], ["O", 0.6817, 0.8237, 0.9613], ["O", 0.923, 0.6869, 0.7071], ["Er", 0.9789, 0.362, 0.933], ["Si", 0.3639, 0.401, 0.8533], ["O", 0.5493, 0.3352, 0.785], ["Si", 0.6723, 0.1877, 0.6585], ["N", 0.7806, 0.1658, 0.955], ["N", 0.4844, 0.9948, 0.9608], ["N", 0.2193, 0.8323, 0.6482], ["Si", 0.3411, 0.8478, 0.9489], ["N", 0.7194, 0.0559, 0.8877], ["O", 0.0055, 0.526, 0.9609], ["N", 0.1653, 0.354, 0.958], ["O", 0.2243, 0.3315, 0.769], ["N", 0.7902, 0.5445, 0.8457], ["Si", 0.3527, 0.7273, 0.7969], ["Si", 0.3043, 0.4856, 0.6591], ["Si", 0.2631, 0.9206, 0.7724], ["O", 0.2873, 0.2535, 0.7129], ["O", 0.2252, 0.6905, 0.695], ["O", 0.1976, 0.8386, 0.9629], ["Si", 0.7845, 0.0061, 0.8612], ["Er", 0.8109, 0.4958, 0.6802], ["O", 0.4495, 0.6874, 0.7774], ["Si", 0.1398, 0.2756, 0.8002], ["O", 0.6856, 0.8403, 0.8489]]}, "structure_after_r2scan": {"lattice_angstrom": [[9.567, 5.524, 0.0], [-9.567, 5.524, 0.0], [0.0, 0.0, 46.231]], "sites_fractional": [["Ga", 0.0057, 0.5014, 0.6086], ["Ga", 0.1707, 0.8312, 0.6073], ["Ga", 0.999, 0.9969, 0.6077], ["Ga", 0.189, 0.3388, 0.6055], ["Ga", 0.3347, 0.6644, 0.6057], ["Ga", 0.3361, 0.1617, 0.6058], ["Ga", 0.483, 0.4848, 0.6076], ["Ga", 0.67, 0.8299, 0.6094], ["Ga", 0.5082, 0.0003, 0.6059], ["Ga", 0.6697, 0.3331, 0.6051], ["Ga", 0.8324, 0.6616, 0.6094], ["Ga", 0.8421, 0.1711, 0.6101], ["N", 0.168, 0.6656, 0.5925], ["N", 0.3382, 0.9967, 0.5922], ["N", 0.1684, 0.1615, 0.5931], ["N", 0.3381, 0.5075, 0.589], ["N", 0.505, 0.8319, 0.5939], ["N", 0.501, 0.3294, 0.5928], ["N", 0.6618, 0.6576, 0.5957], ["N", 0.8331, 0.9999, 0.5945], ["N", 0.6748, 0.1676, 0.5928], ["N", 0.8382, 0.4999, 0.5937], ["N", 0.0004, 0.8295, 0.5945], ["N", 0.0118, 0.3345, 0.5952], ["Ga", 0.1667, 0.6663, 0.5507], ["Ga", 0.3338, 0.9991, 0.5505], ["Ga", 0.1664, 0.1656, 0.5507], ["Ga", 0.334, 0.5013, 0.5488], ["Ga", 0.5009, 0.8327, 0.5512], ["Ga", 0.5, 0.3333, 0.5505], ["Ga", 0.6655, 0.6652, 0.5522], ["Ga", 0.8328, 0.0004, 0.5518], ["Ga", 0.6681, 0.1666, 0.5508], ["Ga", 0.8348, 0.501, 0.5512], ["Ga", 1.0, 0.8326, 0.5516], ["Ga", 0.0015, 0.3336, 0.5519], ["N", 0.0, 0.5, 0.5369], ["N", 0.1667, 0.8333, 0.5369], ["N", 0.0, 0.0, 0.5369], ["N", 0.1667, 0.3333, 0.5369], ["N", 0.3333, 0.6667, 0.5369], ["N", 0.3333, 0.1667, 0.5369], ["N", 0.5, 0.5, 0.5369], ["N", 0.6667, 0.8333, 0.5369], ["N", 0.5, 0.0, 0.5369], ["N", 0.6667, 0.3333, 0.5369], ["N", 0.8333, 0.6667, 0.5369], ["N", 0.8333, 0.1667, 0.5369], ["Ga", 0.0, 0.5, 0.4945], ["Ga", 0.1667, 0.8333, 0.4945], ["Ga", 0.0, 0.0, 0.4945], ["Ga", 0.1667, 0.3333, 0.4945], ["Ga", 0.3333, 0.6667, 0.4945], ["Ga", 0.3333, 0.1667, 0.4945], ["Ga", 0.5, 0.5, 0.4945], ["Ga", 0.6667, 0.8333, 0.4945], ["Ga", 0.5, 0.0, 0.4945], ["Ga", 0.6667, 0.3333, 0.4945], ["Ga", 0.8333, 0.6667, 0.4945], ["Ga", 0.8333, 0.1667, 0.4945], ["N", 0.1667, 0.6667, 0.4807], ["N", 0.3333, 1.0, 0.4807], ["N", 0.1667, 0.1667, 0.4807], ["N", 0.3333, 0.5, 0.4807], ["N", 0.5, 0.8333, 0.4807], ["N", 0.5, 0.3333, 0.4807], ["N", 0.6667, 0.6667, 0.4807], ["N", 0.8333, 1.0, 0.4807], ["N", 0.6667, 0.1667, 0.4807], ["N", 0.8333, 0.5, 0.4807], ["N", 0.0, 0.8333, 0.4807], ["N", 1.0, 0.3333, 0.4807], ["Ga", 0.1667, 0.6667, 0.4384], ["Ga", 0.3333, 1.0, 0.4384], ["Ga", 0.1667, 0.1667, 0.4384], ["Ga", 0.3333, 0.5, 0.4384], ["Ga", 0.5, 0.8333, 0.4384], ["Ga", 0.5, 0.3333, 0.4384], ["Ga", 0.6667, 0.6667, 0.4384], ["Ga", 0.8333, 1.0, 0.4384], ["Ga", 0.6667, 0.1667, 0.4384], ["Ga", 0.8333, 0.5, 0.4384], ["Ga", 0.0, 0.8333, 0.4384], ["Ga", 1.0, 0.3333, 0.4384], ["N", 0.0, 0.5, 0.4245], ["N", 0.1667, 0.8333, 0.4245], ["N", 0.0, 0.0, 0.4245], ["N", 0.1667, 0.3333, 0.4245], ["N", 0.3333, 0.6667, 0.4245], ["N", 0.3333, 0.1667, 0.4245], ["N", 0.5, 0.5, 0.4245], ["N", 0.6667, 0.8333, 0.4245], ["N", 0.5, 0.0, 0.4245], ["N", 0.6667, 0.3333, 0.4245], ["N", 0.8333, 0.6667, 0.4245], ["N", 0.8333, 0.1667, 0.4245], ["Ga", 0.0, 0.5, 0.3822], ["Ga", 0.1667, 0.8333, 0.3822], ["Ga", 0.0, 0.0, 0.3822], ["Ga", 0.1667, 0.3333, 0.3822], ["Ga", 0.3333, 0.6667, 0.3822], ["Ga", 0.3333, 0.1667, 0.3822], ["Ga", 0.5, 0.5, 0.3822], ["Ga", 0.6667, 0.8333, 0.3822], ["Ga", 0.5, 0.0, 0.3822], ["Ga", 0.6667, 0.3333, 0.3822], ["Ga", 0.8333, 0.6667, 0.3822], ["Ga", 0.8333, 0.1667, 0.3822], ["N", 0.1667, 0.6667, 0.3683], ["N", 0.3333, 1.0, 0.3683], ["N", 0.1667, 0.1667, 0.3683], ["N", 0.3333, 0.5, 0.3683], ["N", 0.5, 0.8333, 0.3683], ["N", 0.5, 0.3333, 0.3683], ["N", 0.6667, 0.6667, 0.3683], ["N", 0.8333, 1.0, 0.3683], ["N", 0.6667, 0.1667, 0.3683], ["N", 0.8333, 0.5, 0.3683], ["N", 0.0, 0.8333, 0.3683], ["N", 1.0, 0.3333, 0.3683], ["H", 0.3333, 1.0, 0.3463], ["H", 0.1667, 0.1667, 0.3463], ["H", 0.3333, 0.5, 0.3463], ["H", 0.5, 0.8333, 0.3463], ["H", 0.6667, 0.6667, 0.3463], ["H", 0.6667, 0.1667, 0.3463], ["H", 0.8333, 0.5, 0.3463], ["H", 0.0, 0.8333, 0.3463], ["H", 1.0, 0.3333, 0.3463], ["Ga", 0.9975, 0.5029, 0.9997], ["Ga", 0.1655, 0.834, 0.0016], ["Ga", 0.9958, 0.003, 0.0007], ["Ga", 0.1658, 0.3438, 0.9983], ["Ga", 0.3324, 0.6696, 0.9992], ["Ga", 0.3315, 0.1695, 0.0066], ["Ga", 0.5011, 0.5102, 0.9935], ["Ga", 0.6656, 0.8333, 0.0006], ["Ga", 0.4971, 0.9984, 0.0014], ["Ga", 0.6606, 0.3331, 0.9998], ["Ga", 0.8299, 0.6664, 0.9979], ["Ga", 0.8237, 0.1672, 0.9963], ["N", 0.1661, 0.6675, 0.0145], ["N", 0.331, 0.0022, 0.015], ["N", 0.1651, 0.1719, 0.0138], ["N", 0.3363, 0.5055, 0.0122], ["N", 0.499, 0.8331, 0.0143], ["N", 0.4969, 0.3414, 0.0125], ["N", 0.6636, 0.6656, 0.0136], ["N", 0.8294, 0.0044, 0.0134], ["N", 0.662, 0.1677, 0.0143], ["N", 0.8282, 0.4991, 0.0133], ["N", 0.999, 0.8363, 0.0132], ["N", 0.9931, 0.3322, 0.0128], ["Ga", 0.1668, 0.6658, 0.0563], ["Ga", 0.3333, 0.9991, 0.0573], ["Ga", 0.1649, 0.1677, 0.0566], ["Ga", 0.335, 0.5011, 0.0548], ["Ga", 0.4999, 0.8325, 0.0562], ["Ga", 0.5018, 0.3374, 0.0559], ["Ga", 0.6658, 0.6657, 0.0553], ["Ga", 0.8319, 0.0012, 0.0556], ["Ga", 0.6673, 0.1671, 0.056], ["Ga", 0.8331, 0.5003, 0.0555], ["Ga", 0.999, 0.8331, 0.0557], ["Ga", 0.9981, 0.3325, 0.0551], ["N", 0.0, 0.5, 0.07], ["N", 0.1667, 0.8333, 0.07], ["N", 0.0, 0.0, 0.07], ["N", 0.1667, 0.3333, 0.07], ["N", 0.3333, 0.6667, 0.07], ["N", 0.3333, 0.1667, 0.07], ["N", 0.5, 0.5, 0.07], ["N", 0.6667, 0.8333, 0.07], ["N", 0.5, 0.0, 0.07], ["N", 0.6667, 0.3333, 0.07], ["N", 0.8333, 0.6667, 0.07], ["N", 0.8333, 0.1667, 0.07], ["Ga", 0.0, 0.5, 0.1124], ["Ga", 0.1667, 0.8333, 0.1124], ["Ga", 0.0, 0.0, 0.1124], ["Ga", 0.1667, 0.3333, 0.1124], ["Ga", 0.3333, 0.6667, 0.1124], ["Ga", 0.3333, 0.1667, 0.1124], ["Ga", 0.5, 0.5, 0.1124], ["Ga", 0.6667, 0.8333, 0.1124], ["Ga", 0.5, 0.0, 0.1124], ["Ga", 0.6667, 0.3333, 0.1124], ["Ga", 0.8333, 0.6667, 0.1124], ["Ga", 0.8333, 0.1667, 0.1124], ["N", 0.1667, 0.6667, 0.1262], ["N", 0.3333, 1.0, 0.1262], ["N", 0.1667, 0.1667, 0.1262], ["N", 0.3333, 0.5, 0.1262], ["N", 0.5, 0.8333, 0.1262], ["N", 0.5, 0.3333, 0.1262], ["N", 0.6667, 0.6667, 0.1262], ["N", 0.8333, 1.0, 0.1262], ["N", 0.6667, 0.1667, 0.1262], ["N", 0.8333, 0.5, 0.1262], ["N", 0.0, 0.8333, 0.1262], ["N", 1.0, 0.3333, 0.1262], ["Ga", 0.1667, 0.6667, 0.1685], ["Ga", 0.3333, 1.0, 0.1685], ["Ga", 0.1667, 0.1667, 0.1685], ["Ga", 0.3333, 0.5, 0.1685], ["Ga", 0.5, 0.8333, 0.1685], ["Ga", 0.5, 0.3333, 0.1685], ["Ga", 0.6667, 0.6667, 0.1685], ["Ga", 0.8333, 1.0, 0.1685], ["Ga", 0.6667, 0.1667, 0.1685], ["Ga", 0.8333, 0.5, 0.1685], ["Ga", 0.0, 0.8333, 0.1685], ["Ga", 1.0, 0.3333, 0.1685], ["N", 0.0, 0.5, 0.1824], ["N", 0.1667, 0.8333, 0.1824], ["N", 0.0, 0.0, 0.1824], ["N", 0.1667, 0.3333, 0.1824], ["N", 0.3333, 0.6667, 0.1824], ["N", 0.3333, 0.1667, 0.1824], ["N", 0.5, 0.5, 0.1824], ["N", 0.6667, 0.8333, 0.1824], ["N", 0.5, 0.0, 0.1824], ["N", 0.6667, 0.3333, 0.1824], ["N", 0.8333, 0.6667, 0.1824], ["N", 0.8333, 0.1667, 0.1824], ["Ga", 0.0, 0.5, 0.2247], ["Ga", 0.1667, 0.8333, 0.2247], ["Ga", 0.0, 0.0, 0.2247], ["Ga", 0.1667, 0.3333, 0.2247], ["Ga", 0.3333, 0.6667, 0.2247], ["Ga", 0.3333, 0.1667, 0.2247], ["Ga", 0.5, 0.5, 0.2247], ["Ga", 0.6667, 0.8333, 0.2247], ["Ga", 0.5, 0.0, 0.2247], ["Ga", 0.6667, 0.3333, 0.2247], ["Ga", 0.8333, 0.6667, 0.2247], ["Ga", 0.8333, 0.1667, 0.2247], ["N", 0.1667, 0.6667, 0.2386], ["N", 0.3333, 1.0, 0.2386], ["N", 0.1667, 0.1667, 0.2386], ["N", 0.3333, 0.5, 0.2386], ["N", 0.5, 0.8333, 0.2386], ["N", 0.5, 0.3333, 0.2386], ["N", 0.6667, 0.6667, 0.2386], ["N", 0.8333, 1.0, 0.2386], ["N", 0.6667, 0.1667, 0.2386], ["N", 0.8333, 0.5, 0.2386], ["N", 0.0, 0.8333, 0.2386], ["N", 1.0, 0.3333, 0.2386], ["H", 0.3333, 1.0, 0.2606], ["H", 0.1667, 0.1667, 0.2606], ["H", 0.3333, 0.5, 0.2606], ["H", 0.5, 0.8333, 0.2606], ["H", 0.6667, 0.6667, 0.2606], ["H", 0.6667, 0.1667, 0.2606], ["H", 0.8333, 0.5, 0.2606], ["H", 0.0, 0.8333, 0.2606], ["H", 1.0, 0.3333, 0.2606], ["Si", 0.9804, 0.3596, 0.6684], ["N", 0.3192, 0.638, 0.6477], ["O", 0.9828, 0.3927, 0.852], ["O", 0.0601, 0.9699, 0.7017], ["Si", 0.3526, 0.9903, 0.6583], ["O", 0.9109, 0.3747, 0.6985], ["O", 0.7634, 0.0371, 0.776], ["O", 0.5723, 0.1588, 0.9145], ["O", 0.7412, 0.7661, 0.9127], ["O", 0.018, 0.1715, 0.9171], ["Si", 0.6159, 0.1444, 0.9483], ["Er", 0.1722, 0.1561, 0.6715], ["N", 0.0736, 0.087, 0.7998], ["N", 0.5164, 0.5588, 0.843], ["Si", 0.612, 0.1175, 0.883], ["N", 0.8292, 0.6754, 0.9579], ["Er", 0.8657, 0.6753, 0.7554], ["O", 0.4817, 0.3303, 0.8456], ["Er", 0.5287, 0.8183, 0.6781], ["O", 0.4718, 0.0341, 0.8628], ["O", 0.3206, 0.1119, 0.6456], ["O", 0.5959, 0.439, 0.6999], ["O", 0.8124, 0.0681, 0.8297], ["Er", 0.4696, 0.2044, 0.7199], ["O", 0.1015, 0.7981, 0.7603], ["Er", 0.4816, 0.3416, 0.9239], ["O", 0.4593, 0.4924, 0.74], ["O", 0.3487, 0.0091, 0.693], ["O", 0.4324, 0.7521, 0.8268], ["O", 0.6053, 0.2803, 0.9611], ["Er", 0.0823, 0.0789, 0.7452], ["O", 0.4066, 0.5384, 0.6891], ["Er", 0.4676, 0.4872, 0.7884], ["O", 0.0015, 0.2014, 0.7279], ["Si", 0.8144, 0.1608, 0.8013], ["Si", 0.6967, 0.3358, 0.7777], ["O", 0.6509, 0.7069, 0.7083], ["O", 0.6503, 0.2415, 0.7473], ["N", 0.7123, 0.2317, 0.8042], ["Er", 0.2141, 0.3877, 0.7251], ["N", 0.3279, 0.3579, 0.8889], ["N", 0.8351, 0.2118, 0.6513], ["N", 0.2643, 0.3608, 0.8234], ["Er", 0.8732, 0.7659, 0.874], ["O", 0.2559, 0.9819, 0.8042], ["O", 0.1854, 0.6099, 0.7975], ["Si", 0.5125, 0.7086, 0.8515], ["N", 0.0665, 0.8622, 0.8969], ["O", 0.3682, 0.8615, 0.7793], ["N", 0.1346, 0.3587, 0.6741], ["Er", 0.8415, 0.8962, 0.8028], ["O", 0.9858, 0.2785, 0.7977], ["Er", 0.8596, 0.8271, 0.6773], ["O", 0.2482, 0.168, 0.9349], ["O", 0.6908, 0.685, 0.7819], ["Si", 0.1317, 0.0016, 0.8211], ["O", 0.6404, 0.1989, 0.6931], ["Si", 0.5345, 0.5387, 0.7092], ["Si", 0.7732, 0.4391, 0.8784], ["Er", 0.9754, 0.5045, 0.8147], ["O", 0.6927, 0.2705, 0.8669], ["O", 0.9158, 0.9901, 0.8728], ["O", 0.3016, 0.0297, 0.7476], ["O", 0.8279, 0.6562, 0.6497], ["Si", 0.1202, 0.1911, 0.9456], ["O", 0.4511, 0.6964, 0.883], ["Er", 0.139, 0.1016, 0.89], ["N", 0.6443, 0.4699, 0.8919], ["O", 0.2226, 0.0635, 0.8505], ["N", 0.843, 0.4898, 0.7748], ["N", 0.9164, 0.4944, 0.8996], ["Er", 0.8072, 0.9883, 0.9283], ["O", 0.1193, 0.6581, 0.858], ["Er", 0.786, 0.174, 0.7251], ["Si", 0.1863, 0.6668, 0.661], ["Si", 0.0495, 0.5114, 0.8763], ["O", 0.6776, 0.828, 0.6501], ["O", 0.6484, 0.9507, 0.7138], ["O", 0.6659, 0.3213, 0.6454], ["Si", 0.6922, 0.6866, 0.9446], ["O", 0.9945, 0.998, 0.6473], ["O", 0.8825, 0.8921, 0.7554], ["Er", 0.5042, 0.1719, 0.8252], ["N", 0.5258, 0.536, 0.9505], ["Er", 0.244, 0.8631, 0.8745], ["O", 0.343, 0.7, 0.9588], ["O", 0.9871, 0.8514, 0.8269], ["Er", 0.6488, 0.8222, 0.7504], ["N", 0.3347, 0.3826, 0.6378], ["O", 0.1473, 0.4956, 0.9009], ["O", 0.9986, 0.0462, 0.9619], ["Er", 0.3482, 0.558, 0.9181], ["N", 0.0232, 0.5208, 0.6508], ["Si", 0.619, 0.49, 0.8555], ["O", 0.3104, 0.8221, 0.9139], ["N", 0.5197, 0.0193, 0.6485], ["Er", 0.0062, 0.6924, 0.9337], ["Er", 0.1498, 0.8375, 0.7122], ["O", 0.683, 0.8223, 0.9608], ["O", 0.9136, 0.6822, 0.7078], ["Er", 0.9795, 0.3589, 0.9327], ["Si", 0.3607, 0.389, 0.8532], ["O", 0.5467, 0.3312, 0.7871], ["Si", 0.6662, 0.1824, 0.6593], ["N", 0.7791, 0.1624, 0.9544], ["N", 0.482, 0.9895, 0.9605], ["N", 0.2153, 0.828, 0.648], ["Si", 0.3393, 0.8424, 0.9478], ["N", 0.7094, 0.0415, 0.888], ["O", 0.0021, 0.5195, 0.9604], ["N", 0.1614, 0.3494, 0.958], ["O", 0.215, 0.319, 0.7687], ["N", 0.7883, 0.5355, 0.8463], ["Si", 0.3486, 0.7157, 0.7952], ["Si", 0.2962, 0.4784, 0.6603], ["Si", 0.256, 0.9127, 0.7729], ["O", 0.2758, 0.2379, 0.713], ["O", 0.2139, 0.6901, 0.6957], ["O", 0.1936, 0.8297, 0.962], ["Si", 0.7786, 0.9944, 0.8616], ["Er", 0.8074, 0.4947, 0.6807], ["O", 0.4416, 0.6763, 0.774], ["Si", 0.1347, 0.2657, 0.8003], ["O", 0.6851, 0.8282, 0.8489]]}, "definitions": "The barrier for holes is the channel's valence edge less the insulator's, and that for electrons is the insulator's conduction edge less the channel's. By our own rule, the glass's valence edge passes over one filled level for every 20 anions, which in oxides usually puts it 0.2 to 0.7 eV under the highest, and with nitrogen can put it further. Its conduction edge passes over up to as many empty levels that are spread over fewer than ten atoms.", "run_times": ["r²SCAN and HSE06 on the channel's crystal in our DFT code (4 atoms): 11 s on 16 vCPUs (Intel Xeon).", "melt, quench and vibrations of the glass with PET-MAD, 6 runs (111 atoms): 988 to 1,583 s each on 4 vCPUs (AMD EPYC, Intel Xeon).", "r²SCAN relaxation of the glass in our DFT code, 6 runs (111 atoms): 301 to 772 s each on 16 vCPUs (Intel Xeon).", "levels of the glass in our DFT code, once with HSE06 and twice with dielectric-dependent PBE0, 6 runs (111 atoms): 330 to 475 s each on 16 vCPUs (Intel Xeon).", "melt and quench of the insulator on the channel with PET-MAD, 10 runs (292 atoms): 829 to 1,209 s each on 16 vCPUs (AMD EPYC, Intel Xeon).", "r²SCAN relaxation of the stack in our DFT code, 10 runs (382 atoms): 463 to 908 s each on 16 vCPUs (Intel Xeon)."]}